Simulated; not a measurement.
{"formula": "TiBe12", "space_group": "I4/mmm", "property": "the elastic constants, and the bulk, shear and Young's moduli", "method": {"name": "small strains, starting from the crystal as relaxed in LDA", "program": "our DFT code", "run_in": "LDA", "as_run": ["Our DFT code strained the relaxed crystal, in LDA."], "in_general": "The cell is strained slightly along each independent direction, its atoms are relaxed, and the elastic constants are read from the stresses, in the ground state's own method and magnetic order. The moduli are Hill's means for a dense polycrystal at 0 K. They say how a perfect crystal gives at first, and nothing of when it yields or breaks. Our DFT code, VASP or ABINIT gives the forces and stresses, and our own scripts fit the constants to them. Outside our DFT code they also relax the atoms, and they correct VASP's stress for its cutoff."}, "notes": ["Our DFT code strained the relaxed crystal, in LDA."], "structure": {"cell": {"a": 7.206, "c": 4.084}, "sites": [["Ti", "2a", 0, 0, 0], ["Be", "8f", 0.25, 0.25, 0.25], ["Be", "8i", 0.3509, 0, 0], ["Be", "8j", 0.2827, 0.5, 0]], "relaxed_in": "LDA", "starting_structure": "a calculated one from the Materials Project"}, "values": {"bulk_modulus_in_GPa": 137, "shear_modulus_in_GPa": 146, "Young's_modulus_in_GPa": 322}, "notes_on_the_results": {"notes": ["Elastic constants in GPa (atoms relaxed under strains of about 2%, x along a and y in the plane of a and b): C₁₁ = 383, C₁₂ = 0.2, C₁₃ = 36.8, C₃₃ = 319, C₄₄ = 137, C₆₆ = 125.", "A polycrystal, by Hill's mean: bulk modulus 137 GPa, shear modulus 146 GPa, Young's modulus 322 GPa, Poisson's ratio 0.11."]}, "run_times": {"this_calculation": ["Our DFT code, LDA relaxation in a fixed cell for the elastic constants, 4 runs (13 atoms, 17×17×17 k-mesh): from 19 s (4 steps) to 39 s (5 steps) on 16 vCPUs (AMD EPYC), summing to 1.9 min."]}}